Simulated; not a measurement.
{"series": "Sn adatoms at a close-packed step of metals' bcc (110) faces", "what_changes": "the substrate's metal", "about": "These values are gathered from the members' own records, and the series may have further members that aren't given here. A pair of members is compared in the methods that have both. The methods disagree on it if two put it in opposite orders, each by more than any stated margin, and it's otherwise too close to tell if one is within that margin. Signs are counted likewise. A percentage is null where the mean size is within the margin. Agreement between methods doesn't show that they're right.", "quantities": [{"quantity": "barrier for hopping along the step's foot, in eV", "methods_and_checks": ["Plane-wave PAW in the DFT code. Sites and paths were searched on a learned potential that was corrected to each member's first method, and were converged in every semilocal one, while any hybrid's values are single points. The steps lie only four to six rows apart, and wider terraces weren't tried. That, the slab's thinness and its k-mesh can each move a small value by a large part of itself. A barrier for hopping is the highest saddle on the lowest route that was found from the adatom's lowest site to a copy of it, less that site's energy. Against 5 measured barriers along steps, r²SCAN+rVV10's median error is 35% (0.27 eV), and against 10 measured Ehrlich–Schwoebel barriers it is 0.15 eV (120% of their mean size), with 0.68 eV the worst. PBEsol's are 39% and 136%, and RPBE's 30% and 98%. Always guessing the median measured value would err by 18% and 0.05 eV (44%), so both miss our marks. It was noticed afterwards that one measured descent probably counts from a trap at the step's brink. Counted so, r²SCAN+rVV10's median error falls to 0.10 eV (85%), which still misses. Real steps have kinks, at which descent can be easier."], "members": [{"member": "V(110)", "note": "Its own record lists a doubt.", "PBEsol": 0.26, "r²SCAN+rVV10": 0.276, "RPBE": 0.207}, {"member": "Fe(110)", "RPBE": 0.16, "r²SCAN+rVV10": 0.203}, {"member": "Nb(110)", "note": "Its own record lists a doubt.", "PBEsol": 0.41, "r²SCAN+rVV10": 0.427, "RPBE": 0.356}, {"member": "Mo(110)", "note": "Its own record lists a doubt.", "r²SCAN+rVV10": 0.413, "PBEsol": 0.386, "RPBE": 0.336}, {"member": "Ta(110)", "note": "Its own record lists a doubt.", "PBEsol": 0.389, "r²SCAN+rVV10": 0.406, "RPBE": 0.33}, {"member": "W(110)", "note": "Its own record lists a doubt.", "r²SCAN+rVV10": 0.419, "PBEsol": 0.389, "RPBE": 0.337}], "agreement": {"margin": 0.02, "RPBE against r²SCAN+rVV10": {"on_each_member's_sign": {"agree": 6, "disagree": 0}, "on_each_pair's_order": {"agree": 10, "disagree": 0, "too_close_to_tell": 5}, "mean_difference": -0.0697, "mean_absolute_difference_as_percent_of_the_mean_size": 19.5, "mean_absolute_difference_in_changes_between_members_as_percent_of_their_mean_size": 14.4}, "PBEsol against r²SCAN+rVV10": {"on_each_member's_sign": {"agree": 5, "disagree": 0}, "on_each_pair's_order": {"agree": 5, "disagree": 0, "too_close_to_tell": 5}, "mean_difference": -0.0214, "mean_absolute_difference_as_percent_of_the_mean_size": 5.5, "mean_absolute_difference_in_changes_between_members_as_percent_of_their_mean_size": 12.1}}}, {"quantity": "Ehrlich–Schwoebel barrier, by a hop, in eV", "methods_and_checks": ["Plane-wave PAW in the DFT code. Sites and paths were searched on a learned potential that was corrected to each member's first method, and were converged in every semilocal one, while any hybrid's values are single points. The steps lie only four to six rows apart, and wider terraces weren't tried. That, the slab's thinness and its k-mesh can each move a small value by a large part of itself. An Ehrlich–Schwoebel barrier is the descent's saddle less that of the terrace's hop. Against 5 measured barriers along steps, r²SCAN+rVV10's median error is 35% (0.27 eV), and against 10 measured Ehrlich–Schwoebel barriers it is 0.15 eV (120% of their mean size), with 0.68 eV the worst. PBEsol's are 39% and 136%, and RPBE's 30% and 98%. Always guessing the median measured value would err by 18% and 0.05 eV (44%), so both miss our marks. It was noticed afterwards that one measured descent probably counts from a trap at the step's brink. Counted so, r²SCAN+rVV10's median error falls to 0.10 eV (85%), which still misses. Real steps have kinks, at which descent can be easier."], "members": [{"member": "V(110)", "note": "Its own record lists a doubt.", "PBEsol": 0.884, "RPBE": 0.854}, {"member": "Fe(110)", "RPBE": 0.611, "r²SCAN+rVV10": 0.75}, {"member": "Nb(110)", "note": "Its own record lists a doubt.", "PBEsol": 0.663, "r²SCAN+rVV10": 0.719, "RPBE": 0.597}, {"member": "Mo(110)", "note": "Its own record lists a doubt.", "r²SCAN+rVV10": 0.655, "PBEsol": 0.644, "RPBE": 0.554}, {"member": "Ta(110)", "note": "Its own record lists a doubt.", "PBEsol": 0.588, "r²SCAN+rVV10": 0.586, "RPBE": 0.488}, {"member": "W(110)", "note": "Its own record lists a doubt.", "r²SCAN+rVV10": 0.499, "PBEsol": 0.511, "RPBE": 0.424}], "agreement": {"margin": 0.02, "PBEsol against RPBE": {"on_each_member's_sign": {"agree": 5, "disagree": 0}, "on_each_pair's_order": {"agree": 9, "disagree": 0, "too_close_to_tell": 1}, "mean_difference": 0.0746, "mean_absolute_difference_as_percent_of_the_mean_size": 12.8, "mean_absolute_difference_in_changes_between_members_as_percent_of_their_mean_size": 16.9}, "r²SCAN+rVV10 against RPBE": {"on_each_member's_sign": {"agree": 5, "disagree": 0}, "on_each_pair's_order": {"agree": 9, "disagree": 0, "too_close_to_tell": 1}, "mean_difference": 0.107, "mean_absolute_difference_as_percent_of_the_mean_size": 20.0, "mean_absolute_difference_in_changes_between_members_as_percent_of_their_mean_size": 31.5}}}, {"quantity": "Ehrlich–Schwoebel barrier, by exchange, in eV", "methods_and_checks": ["Plane-wave PAW in the DFT code. Sites and paths were searched on a learned potential that was corrected to each member's first method, and were converged in every semilocal one, while any hybrid's values are single points. The steps lie only four to six rows apart, and wider terraces weren't tried. That, the slab's thinness and its k-mesh can each move a small value by a large part of itself. An Ehrlich–Schwoebel barrier is the descent's saddle less that of the terrace's hop. Against 5 measured barriers along steps, r²SCAN+rVV10's median error is 35% (0.27 eV), and against 10 measured Ehrlich–Schwoebel barriers it is 0.15 eV (120% of their mean size), with 0.68 eV the worst. PBEsol's are 39% and 136%, and RPBE's 30% and 98%. Always guessing the median measured value would err by 18% and 0.05 eV (44%), so both miss our marks. It was noticed afterwards that one measured descent probably counts from a trap at the step's brink. Counted so, r²SCAN+rVV10's median error falls to 0.10 eV (85%), which still misses. Real steps have kinks, at which descent can be easier."], "members": [{"member": "V(110)", "note": "Its own record lists a doubt.", "PBEsol": 0.121, "RPBE": 0.213}, {"member": "Fe(110)", "RPBE": 0.321, "r²SCAN+rVV10": 0.321}, {"member": "Nb(110)", "note": "Its own record lists a doubt.", "PBEsol": 0.247, "r²SCAN+rVV10": 0.116, "RPBE": 0.309}, {"member": "Mo(110)", "note": "Its own record lists a doubt.", "r²SCAN+rVV10": 0.833, "PBEsol": 0.801, "RPBE": 0.81}, {"member": "Ta(110)", "note": "Its own record lists a doubt.", "PBEsol": 0.385, "r²SCAN+rVV10": 0.229, "RPBE": 0.392}], "agreement": {"margin": 0.02, "PBEsol against RPBE": {"on_each_member's_sign": {"agree": 4, "disagree": 0}, "on_each_pair's_order": {"agree": 6, "disagree": 0}, "mean_difference": -0.0425, "mean_absolute_difference_as_percent_of_the_mean_size": 9.9, "mean_absolute_difference_in_changes_between_members_as_percent_of_their_mean_size": 16.4}, "r²SCAN+rVV10 against RPBE": {"on_each_member's_sign": {"agree": 4, "disagree": 0}, "on_each_pair's_order": {"agree": 4, "disagree": 1, "too_close_to_tell": 1}, "mean_difference": -0.0833, "mean_absolute_difference_as_percent_of_the_mean_size": 20.7, "mean_absolute_difference_in_changes_between_members_as_percent_of_their_mean_size": 51.5}}}, {"quantity": "energy at the step's foot, from the terrace, in eV", "methods_and_checks": ["Plane-wave PAW in the DFT code. Sites and paths were searched on a learned potential that was corrected to each member's first method, and were converged in every semilocal one, while any hybrid's values are single points. The steps lie only four to six rows apart, and wider terraces weren't tried. That, the slab's thinness and its k-mesh can each move a small value by a large part of itself. It is negative where the step's foot binds the adatom more strongly than the terrace does. It wasn't checked against measurements."], "members": [{"member": "V(110)", "note": "Its own record lists a doubt.", "PBEsol": -0.943, "RPBE": -0.696}, {"member": "Fe(110)", "RPBE": -0.504, "r²SCAN+rVV10": -0.574}, {"member": "Nb(110)", "note": "Its own record lists a doubt.", "PBEsol": -1.105, "r²SCAN+rVV10": -1.144, "RPBE": -0.936}, {"member": "Mo(110)", "note": "Its own record lists a doubt.", "r²SCAN+rVV10": -0.751, "PBEsol": -0.748, "RPBE": -0.591}, {"member": "Ta(110)", "note": "Its own record lists a doubt.", "PBEsol": -0.974, "r²SCAN+rVV10": -1.053, "RPBE": -0.801}, {"member": "W(110)", "note": "Its own record lists a doubt.", "r²SCAN+rVV10": -0.684, "PBEsol": -0.675, "RPBE": -0.512}], "agreement": {"margin": 0.02, "PBEsol against RPBE": {"on_each_member's_sign": {"agree": 5, "disagree": 0}, "on_each_pair's_order": {"agree": 10, "disagree": 0}, "mean_difference": -0.182, "mean_absolute_difference_as_percent_of_the_mean_size": 25.7, "mean_absolute_difference_in_changes_between_members_as_percent_of_their_mean_size": 18.0}, "r²SCAN+rVV10 against RPBE": {"on_each_member's_sign": {"agree": 5, "disagree": 0}, "on_each_pair's_order": {"agree": 9, "disagree": 0, "too_close_to_tell": 1}, "mean_difference": -0.172, "mean_absolute_difference_as_percent_of_the_mean_size": 25.8, "mean_absolute_difference_in_changes_between_members_as_percent_of_their_mean_size": 35.7}}}, {"quantity": "adsorption energy at the step's foot, in eV", "methods_and_checks": ["Plane-wave PAW in the DFT code. Sites and paths were searched on a learned potential that was corrected to each member's first method, and were converged in every semilocal one, while any hybrid's values are single points. The steps lie only four to six rows apart, and wider terraces weren't tried. That, the slab's thinness and its k-mesh can each move a small value by a large part of itself. An adsorption energy is from the clean slab and the free atom, and is negative where the atom binds. Against 26 measured adsorption energies of metal atoms, nearly all on metals, r²SCAN+rVV10's median error is 26% (0.53 eV; always guessing the measured median gives 15%), and it binds too strongly in 21. That misses our mark of 10%."], "members": [{"member": "V(110)", "note": "Its own record lists a doubt.", "PBEsol": -5.317, "r²SCAN+rVV10": -4.961, "RPBE": -4.33}, {"member": "Fe(110)", "RPBE": -4.204, "r²SCAN+rVV10": -4.996}, {"member": "Nb(110)", "note": "Its own record lists a doubt.", "PBEsol": -5.322, "r²SCAN+rVV10": -5.315, "RPBE": -4.382}, {"member": "Mo(110)", "note": "Its own record lists a doubt.", "r²SCAN+rVV10": -5.432, "PBEsol": -5.484, "RPBE": -4.476}, {"member": "Ta(110)", "note": "Its own record lists a doubt.", "PBEsol": -5.324, "r²SCAN+rVV10": -5.372, "RPBE": -4.386}, {"member": "W(110)", "note": "Its own record lists a doubt.", "r²SCAN+rVV10": -5.416, "PBEsol": -5.465, "RPBE": -4.451}], "agreement": {"margin": 0.02, "all methods": {"on_each_member's_sign": {"agree": 6, "disagree": 0}, "on_each_pair's_order": {"agree": 10, "disagree": 1, "too_close_to_tell": 4}}, "RPBE against r²SCAN+rVV10": {"on_each_member's_sign": {"agree": 6, "disagree": 0}, "on_each_pair's_order": {"agree": 12, "disagree": 1, "too_close_to_tell": 2}, "mean_difference": 0.877, "mean_absolute_difference_as_percent_of_the_mean_size": 16.7, "mean_absolute_difference_in_changes_between_members_as_percent_of_their_mean_size": 63.1}, "PBEsol against r²SCAN+rVV10": {"on_each_member's_sign": {"agree": 5, "disagree": 0}, "on_each_pair's_order": {"agree": 6, "disagree": 0, "too_close_to_tell": 4}, "mean_difference": -0.0832, "mean_absolute_difference_as_percent_of_the_mean_size": 1.9, "mean_absolute_difference_in_changes_between_members_as_percent_of_their_mean_size": 81.8}}}]}